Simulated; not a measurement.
{"formula": "Cu3As0.375Sb0.625Se4", "space_group": "I-42m", "property": "random alloy", "of": {"alloy": "Cu3As1-xSbxSe4", "x": 0.625}, "method": {"name": "r²SCAN on a special quasirandom cell of 128 atoms, at 0 K and without the entropy of mixing", "program": "The DFT code, and icet 4.0 for the arrangement", "known_error": "We have no test on such alloys, and in our tests on eight alloys of two metals, the mixing energy missed the measured or fitted one by 17 meV per atom on average, and by 48 in Cu–Au."}, "notes": ["In our tests two codes' mixing energies differed by up to 1.3 meV per atom, which here would be 0.04 eV in the interaction parameter.", "Neither end member was found to have moments, and the cell was calculated without spin.", "The distances are means over each shared site's 4 nearest atoms."], "structure": {"cell": {"a": 5.627, "c": 11.204}, "sites": [["Cu", "2a", 0, 0, 0], ["Cu", "4d", 0, 0.5, 0.25], [{"As": 0.375, "Sb": 0.625}, "2b", 0, 0, 0.5], ["Se", "8i", 0.2383, 0.2383, 0.1319]], "relaxed_in": "r²SCAN", "starting_structure": "one between the relaxed Cu3AsSe4 and Cu3SbSe4, both begun in the structure of Cu3AsSe4, which is a calculated one from the Materials Project"}, "values": {"mixing_energy_meV_per_atom": 1.4, "interaction_parameter_eV_per_shared_site": 0.047, "formation_energy_eV_per_atom": -0.217, "density_g_per_cm3": 5.72, "volume_Å3_per_atom": 22.17, "volume_above_vegards_law_percent": 0.0, "mean_nearest_neighbour_distances_Å": {"As–Se": 2.48, "Sb–Se": 2.6}}, "ground_state": {"method": "r²SCAN", "program": "dft", "energy_above_hull_meV_per_atom": 1}, "notes_on_the_results": {"notes": ["The mixing energy takes the end members on the cell's own k-points, and would be 1.5 meV per atom with them on their usual meshes. In our tests on small cells of metals, the k-points left errors of up to 4 meV per atom in the mixing energy.", "The structure is the supercell's average, in Cu3AsSe4's symmetry, and the atoms lie up to 0.09 Å from its sites. A learned potential took the relaxation's first steps, and DFT finished it.", "The formation energy is relative to fcc Cu, black As (not its usual form), rhombohedral Sb and trigonal Se."]}, "run_times": {"this_property": ["r²SCAN single point, 5 runs (8 atoms): from 17 s to 47 s (both of those: 200 k-points, spin-polarised, light settings) on 4 vCPUs, summing to 2.1 min.", "r²SCAN relaxation (8 atoms, 245 k-points, 3 steps): 28 s on 4 vCPUs (Intel Xeon Platinum 8488C).", "r²SCAN single point with band energies, 4 runs (8 atoms, 245 k-points): from 11 s (bands at 12 k-points) to 47 s (bands at 392 k-points) on 4 vCPUs, summing to 99 s.", "The learned potential PET-MAD, first guess at the structure, which DFT may not use (8 atoms): 13 s on 4 vCPUs (AMD EPYC).", "r²SCAN single point, 5 runs (8 atoms): from 9 s (200 k-points, light settings) to 22 s (600 k-points) on 4 vCPUs (AMD EPYC), summing to 75 s.", "r²SCAN single point, 3 runs: from 43 s (8 atoms, 960 k-points) to 15 min (128 atoms, 60 k-points) on 16 vCPUs (AMD EPYC), summing to 16 min.", "r²SCAN relaxation (8 atoms, 200 k-points, 3 steps): 15 s on 4 vCPUs (AMD EPYC).", "r²SCAN relaxation (128 atoms, 3×3×3 k-mesh, 4 steps): 12 min on 16 vCPUs (AMD EPYC).", "r²SCAN single point with band energies, 3 runs (8 atoms, 245 k-points): from 11 s (bands at 8 k-points) to 27 s (bands at 114 k-points) on 4 vCPUs (AMD EPYC), summing to 50 s.", "r²SCAN single point with band energies (8 atoms, 245 k-points, bands at 392 k-points): 23 s on 16 vCPUs (AMD EPYC).", "The learned potential PET-MAD, relaxations of the shaken end members, with the choice of their supercell, 2 runs: 78 s (96 atoms) and 79 s (128 atoms) on 4 vCPUs (AMD EPYC).", "HSE06 single point with band energies, 2 runs (8 atoms, bands at 2 k-points): 28 s (75 k-points) and 40 s (5×5×5 k-mesh) on 16 vCPUs (AMD EPYC).", "icet and the learned potential PET-MAD, search for a special quasirandom structure, and its relaxation to start DFT from (128 atoms): 60 s on 4 vCPUs (AMD EPYC).", "Together these used 8.5 vCPU-hours.", "Its runs, timed or not, include those on its pure end members."]}}